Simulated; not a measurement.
{"formula": "La2CoGa2", "space_group": "C2/m", "property": "relaxed structure and formation energy", "method": {"name": "r²SCAN", "program": "dft", "known_error": "On magnetic metals in our tests, it missed measured formation enthalpies by 0.08 eV per atom and volumes by 2% on average. Its competing phases and elements may have used any of our builds. Put on one zero, their energies agreed within 0.13 meV per atom in nine of ten, but about one magnetic run in fifty ended in another state."}, "notes": ["A learned potential took the relaxation's first steps, and DFT finished it. No distortion of lower symmetry was looked for, except any that an order of spins or orbitals brings, so the crystal may be unstable against one.", "The hull is built from a list of measured and predicted phases of these elements, in the same method. Most of those were relaxed by a learned potential and then loosely by DFT, which in a few left the potential's cell as it was.", "In our tests the cohesive energies of 22 transition metals missed by 0.4 eV per atom on average, and a compound carries its elements' errors in proportion.", "The states at the Fermi level are averaged over about 0.1 eV.", "A label such as La1 counts that element's sites, in the structure's order.", "The formation energy is relative to double hcp La, ferromagnetic fcc Co (lower in r²SCAN than its usual form) and α-Ga.", "Our list of phases has no other structure of this formula, so none was compared.", "r²SCAN puts the magnetic metals Cr, Fe and Co too low in energy beside many of their compounds, so one that has been made can seem unstable, most of all where that element is among its competing phases. In our tests, the formation energies of CoSb, Co₂P, Zr₂Co, HfCo₂, FeGe, FeSi and Cr₃Si lay about 0.1 to 0.2 eV per atom above measured ones, but those of Pt's alloys with Cr or Fe (CrPt₃, FePt, FePt₃ and Fe₃Pt) lay about as far below.", "r²SCAN can give a metal moments that are too large, or that the real one lacks, and can choose the wrong order."], "caution": "Some of these results are doubtful; see the notes after them.", "values": {"formation_energy_eV_per_atom": -0.465, "energy_above_hull_meV_per_atom": 87, "cohesive_energy_eV_per_atom": 4.12, "band_gap_eV": 0.0, "states_at_fermi_level_per_eV_per_atom": 0.6, "unenhanced_sommerfeld_coefficient_mJ_per_K2_per_mol_of_atoms": 1.41, "density_g_per_cm3": 6.91, "volume_Å3_per_atom": 22.88, "magnetic_order": "antiferromagnetic", "kind_of_order_is_decided_in_this_method": true, "net_moment_μB_per_formula_unit": 0.0, "dimensions_of_bonding": 3, "is_polar": false, "nearest_neighbours_Å": {"Co–Ga": 2.48, "La–Co": 2.98, "La–Ga": 3.13}, "neighbours": {"La1": "6 Ga at 3.13 to 3.29 Å, 5 La (1 at 3.54, 2 at 3.55 and 2 at 3.89 Å) and 2 Co at 3.75 Å", "La2": "4 Co (1 at 2.98, 2 at 3.15 and 1 at 3.26 Å), 7 Ga at 3.19 to 3.41 Å and 3 La (2 at 3.55 and 1 at 3.87 Å)", "Co": "4 Ga (1 at 2.48, 1 at 2.49 and 2 at 2.54 Å) and 4 La (1 at 2.98, 2 at 3.15 and 1 at 3.26 Å)", "Ga1": "3 Co (1 at 2.49 and 2 at 2.54 Å), 1 Ga at 2.74 Å and 6 La at 3.17 to 3.41 Å", "Ga2": "1 Co at 2.48 Å, 1 Ga at 2.75 Å (Co–Ga–Ga 136°) and 7 La at 3.13 to 3.29 Å"}, "shortest_distances_of_other_pairs_Å": {"Co–Co": 3.32}, "lowest_mixture_of_other_formulas": [{"formula": "LaGa", "space_group": "Cmcm", "share_of_atoms": 0.8, "formation_energy_eV_per_atom": -0.69, "structure_is_from": "the Materials Project"}, {"formula": "Co", "share_of_atoms": 0.2}], "energy_above_that_mixture_meV_per_atom": 87}, "structure": {"cell": {"a": 10.587, "b": 4.604, "c": 10.367, "beta": 115.11}, "sites": [["La", "4i", 0.0924, 0, 0.3921], ["La", "4i", 0.3306, 0, 0.8248], ["Co", "4i", 0.3421, 0, 0.1174], ["Ga", "4i", 0.0937, 0, 0.9409], ["Ga", "4i", 0.3843, 0, 0.3717]], "relaxed_in": "r²SCAN", "before_relaxation": {"source": "a calculated one from the Alexandria database", "space_group": "C2/m", "cell": {"a": 10.75, "b": 4.553, "c": 10.296, "beta": 116.1}, "sites": [["La", "4i", 0.0913, 0, 0.3983], ["La", "4i", 0.3339, 0, 0.8285], ["Co", "4i", 0.3404, 0, 0.1046], ["Ga", "4i", 0.0929, 0, 0.9344], ["Ga", "4i", 0.379, 0, 0.3633]]}}, "notes_on_the_results": {"notes": ["In its magnetic order, a distortion shifts atoms by up to 0.05 Å, which is averaged out in the structure that is given."]}, "run_times": {"relaxation_and_ground_state": ["The learned potential PET-OMat, first guess at the structure, which DFT may not use (10 atoms): 8 s on 4 vCPUs (Intel Xeon).", "r²SCAN single point, 2 runs (10 atoms): 39 s (50 k-points, spin-polarised) and 43 s (192 k-points, light settings) on 4 vCPUs (Intel Xeon).", "r²SCAN single point, 22 runs (spin-polarised): from 8 s (10 atoms, 192 k-points, light settings) to 3.6 min (20 atoms, 288 k-points) on 16 vCPUs, summing to 14 min.", "r²SCAN relaxation, 3 runs (spin-polarised): from 39 s (10 atoms, 192 k-points, 11 steps) to 73 s (40 atoms, 48 k-points, 6 steps) on 16 vCPUs (AMD EPYC), summing to 2.7 min.", "r²SCAN single point with band energies (40 atoms, 144 k-points, bands at 106 k-points, spin-polarised): 4.1 min on 16 vCPUs (AMD EPYC).", "Together these used 5.5 vCPU-hours."]}}